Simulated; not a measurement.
{"formula": "Cs3Sr2Br4Cl3", "space_group": "Imm2", "property": "orbital make-up of the electronic states", "method": {"name": "r²SCAN+rVV10, with Löwdin's projections of the states", "program": "our DFT code", "known_error": "In our tests on 61 crystals, our DFT code and VASP agreed within 0.05 eV on a centre and 1 point on a share nine times in ten, but another choice of orbitals often changes a share by 10 to 60% of itself, and typically moves a centre by 0.1 eV, or by 0.3 for an early metal's d and 0.7 for a metal's p."}, "notes": ["Our DFT code projects the states on free atoms' orbitals, made orthogonal by Löwdin's method, and our own script averages over energy, so counts and shares are approximate.", "A shell's centre is the mean energy of the middle 80% of its filled states, over all its element's atoms, and its marks are the means around their 10% and 90% points. Its count includes its share of the bonds, so a formally empty shell has one too.", "Energies are from the valence-band top, and states are counted down to −17 eV. A shell may have gaps between its marks, so its centre is a mean and needn't be a level. Weight in a distant band can pull a mark far out, and the centre too.", "The shares of the highest filled and the lowest empty state are means over any states that are degenerate with them. Those within 0.3 eV can differ, since a flatter band nearby can outweigh that state.", "The empty d shell of Sr is projected on for the shares, and not for the counts.", "The empty d shell of Cs isn't projected on, so the other atoms' shares take in part of that weight.", "The d shell of Sr is wide enough to take in part of the neighbours' states, so its weight in the filled states can be too high.", "These states are calculated without spin–orbit coupling, which would split Br 4p and Cs 5p.", "The remaining notes are on the crystal's structure and ground state.", "The gap of a halide in r²SCAN+rVV10 is typically 25 to 35% too narrow, by our tests."], "caution": "Some of these results are doubtful; see the notes after them.", "structure": {"cell": {"a": 5.607, "b": 29.138, "c": 5.892}, "sites": [["Cs", "2a", 0, 0, 0], ["Cs", "4d", 0, 0.1797, 0.0435], ["Sr", "4d", 0, 0.4027, 0.0408], ["Br", "4d", 0, 0.3005, 0.0386], ["Br", "4d", 0, 0.4088, 0.5418], ["Cl", "2b", 0, 0.5, 0.0542], ["Cl", "4d", 0, 0.0954, 0.5502]], "relaxed_in": "r²SCAN+rVV10", "starting_structure": "a calculated one from the Alexandria database"}, "values": {"filled_shells": {"Cs 5p": {"electrons_per_atom": 6.0, "centre_eV": -6.49, "lower_mark_eV": -6.6, "upper_mark_eV": -6.4}, "Br 4p": {"electrons_per_atom": 5.8, "centre_eV": -0.65, "lower_mark_eV": -1.6, "upper_mark_eV": -0.1}, "Cl 3p": {"electrons_per_atom": 5.8, "centre_eV": -1.31, "lower_mark_eV": -2.0, "upper_mark_eV": -0.6}}, "shares_within_0.3_eV_of_the_valence_band_top_percent": {"Br 4p": 91, "Cl 3p": 5, "Sr 4d": 1, "the rest": 2}, "shares_within_0.3_eV_of_the_conduction_band_bottom_percent": {"Br 4p": 1, "Cl 3p": 1, "the rest": 98}, "shares_of_the_highest_filled_state_percent": {"Br 4p": 92, "Cl 3p": 7, "Sr 4d": 1, "the rest": 1}, "shares_of_the_lowest_empty_state_percent": {"the rest": 100}}, "ground_state": {"method": "r²SCAN+rVV10", "program": "our DFT code", "energy_above_hull_meV_per_atom": 45, "magnetic_order": "none"}, "notes_on_the_results": {"notes": ["The highest energy at which Cs 5p holds most of the states is −6.40 eV, and the next band begins 3.90 eV above that.", "The rest of the states lies in shells that aren't named, such as most elements' outer s, or in no orbital, as between the atoms. At the conduction-band bottom it is so large that the named shells are a poor description. Most metals' empty p shells aren't projected on, so their neighbours' counts and shares take in part of that weight."]}, "run_times": {"this_property": ["Our DFT code, r²SCAN+rVV10 single point with density of states, 2 runs (12 atoms, 5×5×5 k-mesh, 10×10×10 k-mesh for the density of states): 1.8 to 2.2 min each on 16 vCPUs (Intel Xeon).", "Of these, the runs added for the analysis of the shells (methods run: r²SCAN+rVV10) used 29 vCPU-minutes.", "Of these, the runs added for the analysis of the band edges (methods run: r²SCAN+rVV10) used 35 vCPU-minutes.", "A calculation may also rest on runs that weren't added for it."]}}